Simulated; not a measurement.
{"formula": "Cr4RhIr", "space_group": "F-43m", "property": "plasma frequency and Fermi velocity", "method": {"name": "r²SCAN", "program": "The DFT code and BoltzTraP2 26.3.1", "known_error": "In our tests on 28 metals, its plasma frequencies missed the measured ones by 13% in the median and were mostly too high, most of all in the magnets Fe and FeSn, at 1.7 and 2.6 times the measured."}, "notes": ["BoltzTraP2 interpolated the bands from 104 irreducible k-points. The sums over the Fermi surface are at 300 K, without spin–orbit coupling. The plasma frequency is Drude's, unscreened. All electrons are taken to have one mean free path λ, which isn't calculated. Correlations that make electrons heavier are left out.", "The remaining notes are on the crystal's structure and ground state.", "r²SCAN puts the magnetic metals Cr, Fe and Co too low in energy beside many of their compounds, so one that has been made can seem unstable, most of all where that element is among its competing phases."], "structure": {"cell": {"a": 6.629}, "sites": [["Cr", "16e", 0.6271, 0.6271, 0.6271], ["Rh", "4a", 0, 0, 0], ["Ir", "4c", 0.25, 0.25, 0.25]], "relaxed_in": "r²SCAN", "starting_structure": "a calculated one from the Alexandria database"}, "values": {"plasma_frequency_eV": 3.91, "rms_fermi_velocity_1e5_m_per_s": 3.65, "resistivity_times_mean_free_path_1e-16_ohm_m2": 13.8}, "ground_state": {"method": "r²SCAN", "program": "dft", "energy_above_hull_meV_per_atom": 219, "magnetic_order": "none"}, "notes_on_the_results": {"notes": ["On their own k-mesh, these sums have 0.53 states per eV and atom at the Fermi level."]}, "run_times": {"this_property": ["r²SCAN single point with band energies, 3 runs (6 atoms, 9×9×9 k-mesh): from 8 s (bands at 45 k-points) to 24 s (bands at 320 k-points) on 4 vCPUs (AMD EPYC), summing to 44 s.", "BoltzTraP2, band interpolation and Boltzmann transport, 2 runs (6 atoms, 5 bands): 6 s (104 irreducible k-points) and 7 s (45 irreducible k-points) on 4 vCPUs (AMD EPYC).", "Together these used 3.8 vCPU-minutes."]}}